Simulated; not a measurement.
{"material": "amorphous SiO₂/largely crystalline HfO₂ with an oxide layer of 75% Dy and 25% Y", "family": "dipole layers between amorphous silica and largely crystalline hafnia", "design": {"dopant": "Y", "codopant": "Dy", "share": 75}, "added_cations_1e14_per_cm2": {"Dy": 5.44, "Y": 1.81}, "method": "Learned potentials made this structure. NEP89 quenched the two films, and PET-MAD relaxed them, and then, with every mass set to 25 u, melted the middle of the stack at 5000 K, held it at 3200 K for 4.5 ps, cooled it to 1400 K in 9 ps and then to 100 K, and relaxed it. r²SCAN in our DFT code at 500 eV (PAW, Γ point, dipole correction) then relaxed it for up to 12 steps, towards 0.12 eV/Å. Atoms tagged 0 stayed where the potentials put them, and those tagged 2 moved as one body. The undoped stacks' and crystalline oxides' values were calculated beforehand in our DFT code, with the same PAW files. A threshold shift is the vacuum step of a blank, which is the same stack with a layer of HfO₂, less this stack's. The learned potential is poor for open 4f shells, so it melted Y in place of Dy, and only the DFT relaxation tells the two apart. There Dy is trivalent, with its 4f electrons held in the core, so their levels are left out of the gap.", "check_against_measurements": "This method missed its check: for six elements, differences between mean shifts were 0.32 V off, where 0.25 was allowed and predicting no change gives 0.44. That supports a large change's direction, and not its size. The other quantities are unchecked. Measured with Dy alone, in other stacks: about −0.25 V from a 1 nm cap, of which an unknown share reached the interface (Van Elshocht et al., Journal of Vacuum Science and Technology B 27, 209, 2009). Measured with Y alone, in other stacks: −0.14 V for 0.1 nm of its oxide, and −0.22 V for 0.7 nm (Zheng et al., IEEE Transactions on Electron Devices, 2022).", "limits": "There is no silicon channel, gate metal or fixed charge, and the layer was put at the interface by hand. The potentials have no explicit long-range electrostatics. PET-MAD's energies favour large dipoles more than r²SCAN's do, so it probably exaggerates differences between layers. The slab's free faces can set its gap. The melt's height is fixed by an assumed volume for each oxide, which the added thickness mostly repeats.", "note": "This is one small glass. Its step scatters from glass to glass by 0.6 to 1.2 V, depending on the layer, so only the mean of many is a prediction. A state's shares are as our DFT code divides it among the atoms, and another division would give other shares.", "caution": "Some of these results are doubtful; see the notes after them.", "zero_of_the_shifts": "The blank only adds HfO₂ to HfO₂, which should shift nothing, yet its vacuum step lies 0.26 ± 0.05 V from that of the stack with no layer, for an unknown cause. So the zero of these shifts is unsure by about that much, and those from the blank were mostly more negative than the measured ones.", "threshold_shift_of_all_cells_V": {"mean": -0.321, "standard_error": 0.068, "cells": 128, "mean_from_the_stack_with_no_layer": -0.056}, "r2SCAN": {"vacuum_step_hafnia_less_silica_eV": -0.995, "slab_gap_eV": 4.504, "highest_filled_state_shares": {"Si": 0.0, "O": 0.95, "Hf": 0.04, "Dy": 0.0, "Y": 0.0}, "lowest_empty_state_shares": {"Si": 0.0, "O": 0.43, "Hf": 0.54, "Dy": 0.03, "Y": 0.0}, "threshold_shift_V": -0.533, "largest_force_left_eV_per_angstrom": 0.088, "dopants": {"Dy": {"effective_coordination_number": 6.05, "oxygen_bond_angstrom": 2.282, "share_of_its_oxygens_on_Si": 0.43, "share_of_its_oxygens_on_Hf": 0.63}, "Y": {"effective_coordination_number": 4.4, "oxygen_bond_angstrom": 2.209, "share_of_its_oxygens_on_Si": 0.67, "share_of_its_oxygens_on_Hf": 0.33}}, "Si_O_Si_bridges": 40, "oxygens_on_one_Si": 16, "O_O_bonds": 0}, "structure_from_the_learned_potentials": {"cell_angstrom": [10.5, 10.5, 29.0], "elements": "Si O O O O O O O O O Si O Si O O Si Si Si O O O O Si O O O O O Si O O Si O O O Si Si O O O O O O O O Si O Si O O Si Si Si O Si Si Si Si O O Si O O Si O O O Si O O Si O O O Hf Hf Hf O O Hf Hf O O O O Hf O O O Hf O O Hf O O O Hf O O Hf Hf Hf O Hf O O O O Hf O Hf O O O Hf Hf O O O O Hf O Hf O Hf O O O O Hf O O O O O O O Hf O O O O Hf Hf O Dy Dy Dy Y O O O O Dy O O Dy Y O O O O Dy O", "tags": "10111111100010110000100100100100111111000100100010111111100011001100011121121111111122221112121212122121122122222111212221212212122211211121122211111111111111111111", "positions_angstrom": [[5.819, 5.63, 15.37], [1.604, 3.578, 8.468], [8.994, 1.854, 9.194], [2.316, 1.582, 10.118], [6.877, 6.182, 11.593], [8.203, 10.0, 9.952], [1.823, 5.319, 17.779], [4.357, 5.946, 16.029], [6.475, 0.083, 12.055], [5.848, 6.997, 8.831], [1.526, 3.075, 6.935], [8.261, 9.441, 5.204], [9.161, 2.683, 10.572], [1.726, 1.472, 6.87], [8.726, 9.294, 12.259], [10.361, 8.518, 15.306], [8.939, 3.014, 5.85], [4.393, 4.19, 6.877], [9.164, 0.213, 7.327], [5.529, 4.785, 5.819], [2.797, 9.509, 10.03], [5.599, 0.946, 6.032], [9.341, 0.075, 5.709], [8.823, 8.834, 15.039], [7.541, 5.536, 7.388], [2.897, 3.779, 6.271], [5.951, 9.107, 16.083], [0.413, 10.182, 5.447], [8.28, 0.438, 8.647], [9.46, 6.383, 11.988], [4.138, 5.215, 8.11], [7.196, 8.347, 5.836], [0.229, 3.027, 10.768], [9.306, 2.281, 16.497], [0.696, 9.58, 16.203], [4.573, 3.579, 13.699], [2.484, 0.258, 11.049], [5.809, 4.186, 14.631], [1.435, 9.415, 7.687], [3.192, 10.084, 5.799], [8.231, 4.339, 5.147], [8.626, 1.575, 11.68], [5.116, 2.912, 7.573], [6.744, 0.899, 8.362], [8.43, 6.63, 9.555], [7.1, 5.345, 5.829], [7.702, 2.66, 6.874], [7.386, 6.855, 8.332], [3.362, 7.656, 8.326], [7.171, 6.848, 5.148], [1.668, 3.064, 10.02], [4.32, 6.524, 9.009], [5.152, 0.821, 12.752], [8.43, 4.138, 10.715], [3.025, 9.218, 8.478], [8.298, 5.767, 10.991], [8.055, 0.06, 11.522], [1.708, 10.411, 6.431], [7.702, 8.119, 7.366], [9.097, 1.572, 5.058], [4.877, 9.379, 14.883], [1.759, 6.307, 12.14], [4.488, 10.1, 8.028], [6.295, 1.896, 7.171], [1.182, 10.282, 11.825], [3.806, 0.417, 11.976], [5.653, 8.899, 5.854], [4.717, 10.113, 6.419], [10.487, 3.394, 6.361], [2.574, 4.093, 10.836], [3.019, 5.438, 11.629], [3.92, 6.3, 10.557], [4.74, 5.94, 23.941], [3.858, 6.028, 19.974], [2.797, 4.184, 16.32], [6.179, 9.443, 22.415], [10.387, 2.188, 18.208], [1.194, 9.46, 20.309], [0.619, 8.089, 13.916], [7.881, 0.638, 19.837], [2.699, 7.728, 19.834], [1.198, 2.416, 20.056], [1.315, 0.524, 18.236], [9.013, 5.957, 19.924], [2.298, 5.942, 23.89], [0.928, 2.442, 22.41], [9.99, 9.442, 23.941], [5.064, 0.693, 22.124], [9.041, 2.446, 19.824], [5.339, 2.375, 18.658], [6.54, 7.651, 18.324], [10.313, 7.692, 22.127], [5.193, 6.012, 18.437], [5.065, 7.691, 22.128], [6.463, 5.791, 20.117], [10.314, 4.193, 22.125], [10.483, 9.434, 18.672], [2.298, 2.443, 23.883], [1.588, 2.716, 16.925], [8.844, 4.191, 23.518], [6.181, 2.442, 22.42], [8.347, 3.922, 16.483], [9.99, 5.942, 23.941], [7.853, 7.708, 19.875], [1.352, 7.87, 18.282], [5.064, 4.191, 22.127], [2.34, 0.69, 21.928], [3.414, 9.298, 15.639], [0.929, 5.943, 22.415], [2.298, 9.446, 23.888], [3.592, 4.19, 23.516], [7.549, 2.445, 23.897], [7.592, 4.188, 21.934], [3.928, 7.595, 18.05], [7.971, 4.156, 19.85], [0.055, 6.177, 18.482], [7.592, 0.698, 21.934], [3.866, 2.35, 20.039], [7.591, 7.692, 21.933], [4.739, 9.441, 23.939], [3.592, 0.69, 23.513], [6.508, 2.451, 20.347], [6.178, 5.941, 22.417], [9.598, 4.366, 18.03], [3.593, 7.69, 23.517], [7.549, 9.446, 23.888], [6.509, 9.435, 20.262], [2.342, 4.194, 21.929], [3.693, 9.509, 19.879], [8.843, 7.692, 23.517], [9.992, 2.441, 23.938], [10.313, 0.692, 22.123], [9.06, 4.861, 14.987], [1.153, 6.064, 20.22], [4.739, 2.44, 23.942], [3.922, 0.924, 17.866], [6.551, 0.783, 18.33], [2.625, 0.761, 19.817], [7.549, 5.943, 23.89], [9.202, 7.801, 18.166], [3.958, 4.827, 12.853], [2.341, 7.692, 21.933], [0.929, 9.442, 22.413], [8.844, 0.692, 23.518], [5.03, 0.436, 14.337], [7.645, 7.704, 16.371], [2.439, 7.346, 16.296], [2.614, 4.218, 19.737], [6.905, 7.904, 12.79], [6.668, 6.73, 14.578], [1.962, 5.428, 15.083], [4.999, 8.495, 13.567], [0.04, 7.033, 16.07], [0.312, 8.323, 11.824], [9.035, 9.369, 20.152], [6.754, 5.568, 16.73], [5.235, 9.51, 18.276], [2.376, 0.69, 16.28], [4.265, 4.089, 17.965], [9.279, 0.482, 18.296], [5.239, 2.445, 12.747], [3.519, 2.964, 14.805], [0.189, 5.791, 13.939], [6.961, 3.622, 18.171]]}, "structure_after_r2SCAN": {"cell_angstrom": [10.5, 10.5, 29.0], "elements": "Si O O O O O O O O O Si O Si O O Si Si Si O O O O Si O O O O O Si O O Si O O O Si Si O O O O O O O O Si O Si O O Si Si Si O Si Si Si Si O O Si O O Si O O O Si O O Si O O O Hf Hf Hf O O Hf Hf O O O O Hf O O O Hf O O Hf O O O Hf O O Hf Hf Hf O Hf O O O O Hf O Hf O O O Hf Hf O O O O Hf O Hf O Hf O O O O Hf O O O O O O O Hf O O O O Hf Hf O Dy Dy Dy Y O O O O Dy O O Dy Y O O O O Dy O", "tags": "10111111100010110000100100100100111111000100100010111111100011001100011121121111111122221112121212122121122122222111212221212212122211211121122211111111111111111111", "positions_angstrom": [[5.897, 5.568, 15.282], [1.604, 3.578, 8.468], [8.999, 1.855, 9.183], [2.324, 1.548, 10.098], [6.935, 6.163, 11.581], [8.241, 9.988, 9.934], [1.871, 5.228, 17.663], [4.425, 5.867, 15.918], [6.592, 0.046, 12.048], [5.848, 6.997, 8.831], [1.526, 3.075, 6.935], [8.261, 9.441, 5.204], [9.199, 2.674, 10.559], [1.726, 1.472, 6.87], [8.881, 9.278, 12.201], [10.398, 8.433, 15.203], [8.939, 3.014, 5.85], [4.393, 4.19, 6.877], [9.164, 0.213, 7.327], [5.529, 4.785, 5.819], [2.747, 9.468, 10.018], [5.599, 0.946, 6.032], [9.341, 0.075, 5.709], [8.873, 8.792, 14.929], [7.541, 5.536, 7.388], [2.897, 3.779, 6.271], [6.02, 9.049, 15.978], [0.413, 10.182, 5.447], [8.28, 0.438, 8.647], [9.522, 6.375, 11.923], [4.138, 5.215, 8.11], [7.196, 8.347, 5.836], [0.266, 3.021, 10.756], [9.379, 2.184, 16.355], [0.783, 9.444, 16.104], [4.676, 3.539, 13.61], [2.542, 0.238, 11.044], [5.923, 4.124, 14.539], [1.435, 9.415, 7.687], [3.192, 10.084, 5.799], [8.231, 4.339, 5.147], [8.713, 1.559, 11.678], [5.116, 2.912, 7.573], [6.744, 0.899, 8.362], [8.449, 6.622, 9.529], [7.1, 5.345, 5.829], [7.702, 2.66, 6.874], [7.386, 6.855, 8.332], [3.366, 7.653, 8.299], [7.171, 6.848, 5.148], [1.702, 3.042, 10.008], [4.324, 6.528, 8.99], [5.247, 0.787, 12.687], [8.466, 4.124, 10.683], [3.023, 9.211, 8.467], [8.346, 5.752, 10.958], [8.163, 0.038, 11.509], [1.708, 10.411, 6.431], [7.702, 8.119, 7.366], [9.097, 1.572, 5.058], [4.952, 9.328, 14.78], [1.815, 6.272, 12.087], [4.488, 10.1, 8.028], [6.295, 1.896, 7.171], [1.302, 10.273, 11.925], [3.936, 0.385, 11.852], [5.653, 8.899, 5.854], [4.717, 10.113, 6.419], [10.487, 3.394, 6.361], [2.63, 4.056, 10.815], [3.079, 5.404, 11.598], [3.948, 6.294, 10.534], [4.804, 5.856, 23.807], [3.915, 5.958, 19.854], [2.853, 4.115, 16.211], [6.242, 9.36, 22.28], [10.44, 2.104, 18.057], [1.248, 9.377, 20.176], [0.684, 8.004, 13.836], [7.942, 0.561, 19.702], [2.748, 7.644, 19.702], [1.266, 2.333, 19.919], [1.364, 0.438, 18.1], [9.066, 5.864, 19.801], [2.362, 5.858, 23.756], [0.992, 2.359, 22.275], [10.054, 9.358, 23.807], [5.128, 0.609, 21.989], [9.102, 2.368, 19.68], [5.39, 2.285, 18.522], [6.584, 7.581, 18.214], [10.376, 7.609, 21.992], [5.242, 5.946, 18.314], [5.129, 7.607, 21.993], [6.518, 5.697, 19.977], [10.378, 4.109, 21.991], [10.537, 9.348, 18.552], [2.362, 2.359, 23.748], [1.657, 2.626, 16.785], [8.908, 4.107, 23.384], [6.245, 2.358, 22.285], [8.381, 3.799, 16.319], [10.054, 5.858, 23.806], [7.912, 7.629, 19.749], [1.393, 7.772, 18.157], [5.128, 4.107, 21.992], [2.403, 0.606, 21.793], [3.485, 9.213, 15.514], [0.993, 5.859, 22.281], [2.362, 9.362, 23.753], [3.656, 4.106, 23.381], [7.613, 2.361, 23.763], [7.656, 4.104, 21.8], [3.966, 7.514, 17.917], [8.017, 4.067, 19.701], [0.098, 6.077, 18.366], [7.655, 0.614, 21.8], [3.93, 2.262, 19.913], [7.655, 7.608, 21.799], [4.803, 9.357, 23.804], [3.656, 0.606, 23.378], [6.568, 2.382, 20.207], [6.242, 5.857, 22.282], [9.627, 4.288, 17.871], [3.657, 7.607, 23.382], [7.612, 9.362, 23.753], [6.564, 9.356, 20.128], [2.406, 4.11, 21.794], [3.737, 9.429, 19.746], [8.907, 7.608, 23.383], [10.056, 2.357, 23.804], [10.376, 0.608, 21.989], [9.092, 4.752, 14.836], [1.21, 5.972, 20.094], [4.803, 2.356, 23.807], [3.971, 0.842, 17.737], [6.606, 0.698, 18.207], [2.681, 0.687, 19.682], [7.613, 5.859, 23.755], [9.25, 7.716, 18.062], [4.053, 4.796, 12.787], [2.405, 7.608, 21.798], [0.993, 9.358, 22.279], [8.908, 0.608, 23.383], [5.084, 0.403, 14.269], [7.708, 7.642, 16.284], [2.474, 7.286, 16.187], [2.675, 4.137, 19.608], [7.053, 7.889, 12.758], [6.734, 6.686, 14.505], [2.016, 5.37, 14.986], [5.112, 8.479, 13.446], [0.025, 6.938, 15.949], [0.448, 8.288, 11.762], [9.088, 9.292, 20.03], [6.831, 5.507, 16.642], [5.281, 9.428, 18.167], [2.427, 0.603, 16.155], [4.319, 4.019, 17.851], [9.336, 0.397, 18.167], [5.347, 2.409, 12.656], [3.619, 2.921, 14.698], [0.229, 5.723, 13.856], [7.012, 3.507, 18.006]]}, "notes_on_the_results": {"known_limit": "Where our DFT code holds a lanthanide's 4f shell in the core, it uses pslibrary's PAW files with an added f projector. That projector was set by agreement with VASP, so a repeat in VASP isn't wholly independent. "}, "run_times": ["melt and quench of 2 cells with the learned potential PET-MAD, 64 runs (164 atoms): 2,912 to 4,964 s each on 4 vCPUs (AMD EPYC, Intel Xeon).", "r²SCAN relaxation in our DFT code, 128 runs (164 atoms): 131 to 1,145 s each on 16 vCPUs (AMD EPYC, Intel Xeon).", "HSE06 single point in our DFT code, 4 runs (164 atoms): 548 to 1,209 s each on 16 vCPUs (AMD EPYC, Intel Xeon)."]}